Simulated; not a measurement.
{"formula": "Ca4LaZn5", "space_group": "P4/mmm", "property": "magnetic ordering temperature, exchange couplings and magnons", "method": {"name": "r²SCAN linear response, with a classical Monte Carlo", "program": "The DFT code and UppASD 6.0.2"}, "notes": ["The spins are turned slightly, with all the electrons free to relax, and the energy is mapped on E = −Σ J e·e over pairs of unit vectors, so a positive J favours parallel spins.", "The Curie–Weiss temperature is much rougher than an ordering temperature, and can have the wrong sign where couplings compete.", "A coupling's neighbours are the number of such pairs that an atom of its first site has, on average."], "caution": "Some of these results are doubtful; see the notes after them.", "values": {"curie_temperature_K": 23, "mean_field_temperature_K": 60, "curie_weiss_temperature_K": 60, "model_keeps_the_order": true, "magnon_bandwidth_meV": 216, "mean_spins_with_what_they_induce_μB": {"La": 0.22}, "chief_couplings": [{"pair": "La–La", "distance_Å": 3.67, "neighbours": 4, "J_meV": 2.84}, {"pair": "La–La", "distance_Å": 5.2, "neighbours": 4, "J_meV": 0.71}, {"pair": "La–La", "distance_Å": 7.35, "neighbours": 4, "J_meV": 0.37}, {"pair": "La–La", "distance_Å": 8.22, "neighbours": 8, "J_meV": 0.24}]}, "structure": {"cell": {"a": 3.674, "c": 18.423}, "sites": [["Ca", "2g", 0, 0, 0.2038], ["Ca", "2g", 0, 0, 0.4008], ["La", "1a", 0, 0, 0], ["Zn", "1d", 0.5, 0.5, 0.5], ["Zn", "2h", 0.5, 0.5, 0.1048], ["Zn", "2h", 0.5, 0.5, 0.3034]], "relaxed_in": "r²SCAN", "starting_structure": "a calculated one from the Alexandria database"}, "ground_state": {"method": "r²SCAN", "program": "dft", "energy_above_hull_meV_per_atom": 30, "magnetic_order": "ferromagnetic", "kind_of_order_is_decided_in_this_method": false}, "notes_on_the_results": {"notes": ["No d or f shell in it has a moment of over 0.25 μB, so the model takes the atoms with the largest moments for its spins. Such moments needn't act as rigid spins, so its temperatures may be far off.", "In this calculation it is a metal.", "All of one atom's couplings add up to: La +15.5 meV. The model fades them out between 12 and 24 Å, and each sum is of the faded ones, though the chief couplings are given whole.", "In the model this order is stable against every small turn, so no spiral, canting or other order lies lower. But the DFT code, with all the couplings that its k-mesh gives and none faded out, warned that the order is unstable. So it is doubtful that the order holds, though the model keeps it.", "In one direction its order has next to no stiffness, since its layers or chains are hardly coupled or since couplings cancel, and a lone layer or chain of such spins never quite orders. So the Monte Carlo's figure is only an estimate: the temperature at which the order spreads across the finite sample that was simulated, or across one of its layers. Whether and where the real crystal orders would depend on its anisotropy and on quantum fluctuations, which are left out. In at least one direction its spins are joined only by pairs over 18 Å apart, whose couplings the model mostly or wholly fades out, so the metal's own may be stronger.", "The magnons are from linear spin-wave theory without anisotropy, and the stiffness D of ħω = Dq² is 104 meV Å², the geometric mean of three principal values that run from 26 to 210. That is an exchange stiffness A of 0.04 pJ/m. But the long waves depend too much on distant couplings for that to be given as a value. The higher magnons would be broadened by the electrons' spin flips. The model holds these small moments at a fixed size, so its magnons may be far off.", "The response is on a k-mesh of 400 points, with a smearing of 0.1 eV.", "Moments this small change their size as they turn, which the model leaves out, so the temperatures may be wrong by a factor of two or more.", "A metal's distant couplings converge slowly. In our test on 142 metals of up to 16 atoms, by the force theorem, a k-mesh 1.5 times as fine, with the couplings faded out by 36 Å, changed the mean-field temperature by a median 1%. It changed those stiffnesses and magnon speeds that we would give as values by a median 3%, and one in ten by over 14%, and it reversed the order's stability against small turns in 9 of the metals.", "The remaining notes are on the crystal's structure and ground state.", "The magnetic order is undecided, since a rougher run with opposed spins, which are slight within the atomic spheres, ended near or below parallel spins and wasn't followed up. DFT often gives a metal weak moments that the real one lacks, so this one's may not be real."]}, "run_times": {"this_property": ["r²SCAN single point (10 atoms, 64 k-points, spin-polarised, light settings): 19 s on 4 vCPUs (AMD EPYC).", "r²SCAN single point with exchange couplings (10 atoms, 400 k-points, spin-polarised): 5.5 min on 8 vCPUs (Intel Xeon).", "UppASD, classical Heisenberg Monte Carlo temperature scan with the model's ground state and spin waves (1 spin and 125 couplings per cell, supercells of some thousands of spins): 5.1 min on 2 vCPUs (AMD EPYC).", "Together these used 55 vCPU-minutes."]}}